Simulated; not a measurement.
{"formula": "Sc3NbMn8", "space_group": "P1", "property": "plasma frequency and Fermi velocity", "method": {"name": "r²SCAN", "program": "The DFT code and BoltzTraP2 26.3.1", "known_error": "In our tests on 28 metals, its plasma frequencies missed the measured ones by 13% in the median and were mostly too high, most of all in the magnets Fe and FeSn, at 1.7 and 2.6 times the measured."}, "notes": ["BoltzTraP2 interpolated the bands from 2146 irreducible k-points. The sums over the Fermi surface are at 300 K, without spin–orbit coupling. The plasma frequency is Drude's, unscreened. All electrons are taken to have one mean free path λ, which isn't calculated. Correlations that make electrons heavier are left out.", "These are the figures of the magnetic order that is given, and can change much with that order.", "The remaining notes are on the crystal's structure and ground state.", "r²SCAN can give a metal moments that are too large, or that the real one lacks, and can choose the wrong order.", "r²SCAN's large moments on Mn made several metals' volumes over 5% too large in our tests."], "structure": {"cell": {"a": 5.166, "b": 5.177, "c": 8.929, "alpha": 89.28, "beta": 73.41, "gamma": 60.17}, "sites": [["Sc", "1a", 0, 0, 0], ["Sc", "1a", 0.0256, 0.4927, 0.5111], ["Sc", "1a", 0.7519, 0.1273, 0.3786], ["Nb", "1a", 0.7977, 0.6081, 0.8803], ["Mn", "1a", 0.371, 0.0554, 0.1857], ["Mn", "1a", 0.387, 0.5677, 0.1811], ["Mn", "1a", 0.3901, 0.8088, 0.4421], ["Mn", "1a", 0.3905, 0.3122, 0.9409], ["Mn", "1a", 0.3984, 0.0461, 0.7044], ["Mn", "1a", 0.4036, 0.559, 0.6956], ["Mn", "1a", 0.886, 0.5575, 0.1908], ["Mn", "1a", 0.8933, 0.0659, 0.6935]], "relaxed_in": "r²SCAN", "starting_structure": "a calculated one from the Alexandria database"}, "values": {"plasma_frequency_eV": 1.01, "rms_fermi_velocity_1e5_m_per_s": 0.86, "resistivity_times_mean_free_path_1e-16_ohm_m2": 44.7, "lowest_plasma_frequency_eV": 0.84, "highest_plasma_frequency_eV": 1.15, "resistivity_times_mean_free_path_along_best_axis_1e-16_ohm_m2": 35.4, "resistivity_times_mean_free_path_along_worst_axis_1e-16_ohm_m2": 60.7}, "ground_state": {"method": "r²SCAN", "program": "dft", "energy_above_hull_meV_per_atom": 22, "magnetic_order": "antiferromagnetic"}, "notes_on_the_results": {"notes": ["The plasma frequency is 1.15 eV at 19° from a, 1.02 at 15° from c and 0.84 at 24° from the normal to the ac plane, with a root mean square of 1.01. On their own k-mesh, these sums have 0.87 states per eV and atom at the Fermi level.", "The resistivity times λ is 35.4 × 10⁻¹⁶ Ω m² at 9° from [110], 44.7 at 14° from c and 60.7 at 24° from the normal to the ac plane, with a harmonic mean of 44.7.", "The remaining notes are on the crystal's structure and ground state.", "The crystal's relaxation began in space group R3m with 12 atoms in the primitive cell, and didn't keep that symmetry."]}, "run_times": {"this_property": ["r²SCAN single point with band energies, 19 runs (24 atoms, 250 k-points, spin-polarised): from 3.1 min (bands at 160 k-points) to 5.3 min (bands at 295 k-points) on 16 vCPUs (AMD EPYC), summing to 84 min.", "BoltzTraP2, band interpolation and Boltzmann transport, 4 runs (24 atoms, 28 bands): from 6 s (101 irreducible k-points) to 35 s (2,146 irreducible k-points) on 4 vCPUs (AMD EPYC), summing to 58 s.", "Together these used 23 vCPU-hours."]}}